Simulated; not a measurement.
{"material": "amorphous SiO₂/largely crystalline HfO₂ with an oxide layer of 75% Li and 25% W", "family": "dipole layers between amorphous silica and largely crystalline hafnia", "design": {"dopant": "Li", "codopant": "W", "share": 25}, "added_cations_1e14_per_cm2": {"Li": 5.44, "W": 1.81}, "method": "Learned potentials made this structure. NEP89 quenched the two films, and PET-MAD relaxed them, and then, with every mass set to 25 u, melted the middle of the stack at 5000 K, held it at 3200 K for 4.5 ps, cooled it to 1400 K in 9 ps and then to 100 K, and relaxed it. r²SCAN at 500 eV (PAW, Γ point, dipole correction) then relaxed it for up to 12 steps, towards 0.12 eV/Å. Atoms tagged 0 stayed where the potentials put them, and those tagged 2 moved as one body. The undoped stacks' and crystalline oxides' values were calculated beforehand in the DFT code, with the same PAW files. A threshold shift is the vacuum step of a blank, which is the same stack with a layer of HfO₂, less this stack's.", "check_against_measurements": "This method missed its check: for six elements, differences between mean shifts were 0.32 V off, where 0.25 was allowed and predicting no change gives 0.44. That supports a large change's direction, and not its size. The other quantities are unchecked. No measured shift was compared for Li. No measured shift was compared for W.", "limits": "There is no silicon channel, gate metal or fixed charge, and the layer was put at the interface by hand. The potentials have no explicit long-range electrostatics. PET-MAD's energies favour large dipoles more than r²SCAN's do, so it probably exaggerates differences between layers. The slab's free faces can set its gap. The melt's height is fixed by an assumed volume for each oxide, which the added thickness mostly repeats.", "note": "This is one small glass. Its step scatters from glass to glass by 0.6 to 1.2 V, depending on the layer, so only the mean of many is a prediction. A state's shares are as the DFT code divides it among the atoms, and another division would give other shares.", "zero_of_the_shifts": "The blank only adds HfO₂ to HfO₂, which should shift nothing, yet its vacuum step lies 0.26 ± 0.05 V from that of the stack with no layer, for an unknown cause. So the zero of these shifts is unsure by about that much, and those from the blank were mostly more negative than the measured ones.", "threshold_shift_of_all_cells_V": {"mean": -0.741, "standard_error": 0.079, "cells": 127, "mean_from_the_stack_with_no_layer": -0.474}, "r2SCAN": {"vacuum_step_hafnia_less_silica_eV": -1.63, "slab_gap_eV": 3.004, "highest_filled_state_shares": {"Si": 0.06, "O": 0.92, "Hf": 0.0, "Li": 0.01, "W": 0.0}, "lowest_empty_state_shares": {"Si": 0.02, "O": 0.43, "Hf": 0.01, "Li": 0.0, "W": 0.54}, "threshold_shift_V": 0.104, "largest_force_left_eV_per_angstrom": 0.555, "dopants": {"Li": {"effective_coordination_number": 2.96, "oxygen_bond_angstrom": 1.953, "share_of_its_oxygens_on_Si": 0.6, "share_of_its_oxygens_on_Hf": 0.5}, "W": {"effective_coordination_number": 4.18, "oxygen_bond_angstrom": 1.801, "share_of_its_oxygens_on_Si": 0.44, "share_of_its_oxygens_on_Hf": 0.22}}, "Si_O_Si_bridges": 42, "oxygens_on_one_Si": 13, "O_O_bonds": 0}, "structure_from_the_learned_potentials": {"cell_angstrom": [10.5, 10.5, 28.0], "elements": "Si Si O O Si O Si O Si Si O O O O O O Si O O Si O O Si O O O O O Si O O O O Si O O Si Si O O Si O Si Si O O Si Si O O O O O O Si O O O O O O O Si O O Si O Si Si O O Si O O O Hf Hf O Hf Hf O Hf Hf O O O O O O Hf O O O O O O O O O Hf Hf O O O Hf Hf O O O Hf O O O O Hf O Hf O O Hf Hf O Hf Hf Hf Hf O O O O O Hf O Hf O O O O O Hf O O O Hf O Li O Li O O Li O O W Li O O Li Li W O", "tags": "10101111000111100010000110110000000110011110001110101001110001100001000111221222111212212211122122212112111212222121112212112121112222112121112211111111111111111", "positions_angstrom": [[0.988, 4.077, 11.816], [3.743, 7.962, 6.056], [9.6, 7.682, 12.814], [6.683, 7.696, 7.951], [0.797, 3.595, 14.739], [1.153, 7.773, 9.316], [6.872, 8.42, 10.673], [2.709, 5.6, 9.088], [7.82, 4.75, 7.109], [2.595, 2.684, 7.386], [5.491, 1.182, 6.222], [2.797, 7.283, 17.119], [4.087, 2.692, 12.51], [0.067, 5.294, 12.328], [5.995, 9.642, 10.095], [7.615, 5.301, 8.628], [2.109, 6.927, 8.366], [10.08, 1.79, 8.222], [6.242, 6.926, 10.328], [6.416, 6.373, 8.836], [4.412, 10.348, 8.184], [3.906, 3.559, 7.705], [4.159, 0.345, 6.648], [8.33, 8.593, 10.091], [6.585, 5.862, 15.075], [9.396, 4.462, 6.946], [4.98, 5.12, 12.663], [4.507, 1.17, 10.528], [6.806, 7.455, 6.339], [1.114, 6.364, 7.234], [6.284, 1.548, 8.719], [2.072, 2.208, 8.822], [2.573, 7.153, 5.204], [4.028, 4.717, 8.826], [5.128, 5.672, 8.173], [0.358, 3.585, 10.337], [9.94, 8.125, 9.621], [6.64, 1.864, 7.154], [7.368, 5.939, 6.084], [1.073, 3.19, 13.168], [10.149, 9.19, 12.433], [2.504, 4.634, 11.645], [9.45, 6.35, 11.931], [9.496, 8.738, 6.411], [3.752, 9.564, 5.756], [1.523, 3.654, 6.712], [4.421, 1.138, 12.144], [0.612, 2.044, 9.544], [4.592, 4.147, 10.242], [0.493, 5.216, 5.016], [1.482, 4.861, 15.513], [6.892, 3.44, 6.876], [9.038, 10.211, 13.032], [9.544, 8.254, 7.972], [1.056, 6.641, 5.642], [9.642, 6.552, 10.315], [0.01, 9.101, 10.861], [0.645, 1.057, 10.718], [3.296, 7.754, 7.62], [2.926, 1.389, 6.495], [8.011, 1.134, 6.756], [1.08, 9.507, 13.101], [4.012, 4.108, 11.756], [10.473, 7.84, 5.459], [5.292, 7.533, 5.724], [9.605, 1.288, 6.728], [10.063, 10.273, 6.346], [5.332, 0.41, 9.386], [0.107, 3.94, 6.008], [7.954, 8.522, 5.869], [10.096, 2.412, 5.62], [9.084, 3.148, 16.249], [0.47, 2.138, 19.337], [0.325, 9.085, 19.333], [1.772, 3.925, 21.167], [8.492, 0.424, 22.549], [4.549, 0.359, 18.851], [4.49, 7.43, 20.973], [3.245, 0.426, 22.558], [5.906, 2.176, 21.448], [5.678, 9.07, 19.262], [1.528, 8.997, 17.593], [1.487, 2.088, 17.492], [9.742, 3.928, 20.962], [8.329, 2.157, 19.088], [9.741, 0.427, 20.966], [4.541, 2.179, 22.925], [8.375, 9.403, 18.569], [4.491, 0.43, 20.97], [0.658, 5.676, 21.448], [7.929, 4.006, 17.031], [0.394, 0.286, 17.437], [6.917, 3.452, 13.811], [9.74, 7.427, 20.963], [1.771, 7.428, 21.168], [3.733, 0.423, 14.931], [9.789, 2.179, 22.923], [7.349, 9.177, 22.972], [7.348, 5.672, 22.977], [6.808, 9.021, 17.294], [5.906, 9.176, 21.45], [10.345, 3.636, 17.301], [9.632, 3.732, 14.841], [2.098, 2.176, 22.984], [9.398, 7.421, 18.783], [9.504, 0.544, 18.892], [5.268, 4.343, 17.168], [2.099, 9.177, 22.983], [3.126, 1.054, 17.701], [3.243, 7.426, 22.56], [7.02, 0.426, 21.157], [4.491, 3.934, 20.973], [1.771, 0.426, 21.17], [2.533, 3.751, 17.863], [0.658, 2.176, 21.452], [5.301, 2.255, 19.296], [6.764, 5.687, 17.458], [5.631, 5.745, 19.278], [9.79, 9.172, 22.923], [8.495, 7.422, 22.549], [9.268, 3.952, 18.993], [7.348, 2.174, 22.972], [7.133, 9.922, 13.489], [4.191, 7.432, 18.819], [0.657, 9.175, 21.451], [1.606, 5.625, 17.491], [7.021, 3.926, 21.158], [7.996, 5.675, 12.367], [8.217, 5.655, 19.035], [1.592, 9.48, 15.617], [7.018, 7.424, 21.165], [3.243, 3.926, 22.559], [9.79, 5.673, 22.92], [8.494, 3.923, 22.548], [0.3, 7.358, 17.361], [3.134, 9.191, 18.84], [4.54, 5.677, 22.934], [6.914, 9.437, 15.343], [2.098, 5.677, 22.979], [4.295, 4.083, 18.825], [5.455, 7.43, 17.187], [0.303, 5.58, 19.2], [4.542, 9.179, 22.929], [5.904, 5.674, 21.456], [1.16, 2.188, 15.507], [1.699, 10.21, 11.182], [8.028, 7.334, 17.218], [4.148, 7.26, 15.725], [6.744, 8.449, 12.293], [3.225, 0.08, 12.433], [9.901, 5.002, 9.221], [3.678, 8.262, 14.209], [3.059, 5.778, 19.07], [6.64, 5.095, 13.493], [6.878, 2.123, 17.858], [8.804, 1.587, 16.368], [5.798, 0.742, 12.9], [5.119, 1.05, 15.837], [10.327, 0.625, 15.538], [2.718, 9.714, 14.169], [5.918, 0.403, 17.39]]}, "structure_after_r2SCAN": {"cell_angstrom": [10.5, 10.5, 28.0], "elements": "Si Si O O Si O Si O Si Si O O O O O O Si O O Si O O Si O O O O O Si O O O O Si O O Si Si O O Si O Si Si O O Si Si O O O O O O Si O O O O O O O Si O O Si O Si Si O O Si O O O Hf Hf O Hf Hf O Hf Hf O O O O O O Hf O O O O O O O O O Hf Hf O O O Hf Hf O O O Hf O O O O Hf O Hf O O Hf Hf O Hf Hf Hf Hf O O O O O Hf O Hf O O O O O Hf O O O Hf O Li O Li O O Li O O W Li O O Li Li W O", "tags": "10101111000111100010000110110000000110011110001110101001110001100001000111221222111212212211122122212112111212222121112212112121112222112121112211111111111111111", "positions_angstrom": [[0.821, 3.864, 11.723], [3.743, 7.962, 6.056], [9.664, 7.473, 12.747], [6.683, 7.696, 7.951], [0.355, 2.907, 14.42], [1.177, 7.808, 9.301], [6.866, 8.376, 10.692], [2.713, 5.608, 9.097], [7.82, 4.75, 7.109], [2.595, 2.684, 7.386], [5.491, 1.182, 6.222], [2.23, 6.493, 16.786], [3.959, 2.566, 12.5], [-0.136, 5.002, 12.335], [6.154, 9.588, 9.911], [7.615, 5.301, 8.628], [2.109, 6.927, 8.366], [10.08, 1.79, 8.222], [6.139, 6.914, 10.328], [6.416, 6.373, 8.836], [4.412, 10.348, 8.184], [3.906, 3.559, 7.705], [4.159, 0.345, 6.648], [8.328, 8.259, 10.11], [6.388, 5.247, 14.854], [9.396, 4.462, 6.946], [4.77, 5.05, 12.543], [4.673, 1.013, 10.662], [6.806, 7.455, 6.339], [1.114, 6.364, 7.234], [6.284, 1.548, 8.719], [2.072, 2.208, 8.822], [2.573, 7.153, 5.204], [4.028, 4.717, 8.826], [5.128, 5.672, 8.173], [0.245, 3.49, 10.218], [9.948, 8.021, 9.595], [6.64, 1.864, 7.154], [7.368, 5.939, 6.084], [0.856, 2.762, 12.896], [10.118, 8.998, 12.385], [2.328, 4.454, 11.628], [9.422, 6.186, 11.829], [9.496, 8.738, 6.411], [3.752, 9.564, 5.756], [1.523, 3.654, 6.712], [4.381, 1.001, 12.252], [0.611, 1.978, 9.506], [4.49, 4.021, 10.216], [0.493, 5.216, 5.016], [0.98, 4.104, 15.32], [6.892, 3.44, 6.876], [9.074, 9.971, 13.124], [9.544, 8.254, 7.972], [1.056, 6.641, 5.642], [9.815, 6.396, 10.25], [-0.088, 9.07, 10.81], [0.699, 0.98, 10.665], [3.296, 7.754, 7.62], [2.926, 1.389, 6.495], [8.011, 1.134, 6.756], [1.08, 9.315, 12.982], [3.846, 3.954, 11.698], [10.473, 7.84, 5.459], [5.292, 7.533, 5.724], [9.605, 1.288, 6.728], [10.063, 10.273, 6.346], [5.384, 0.366, 9.379], [0.107, 3.94, 6.008], [7.954, 8.522, 5.869], [10.096, 2.412, 5.62], [8.411, 2.386, 15.584], [-0.241, 1.256, 18.967], [-0.325, 8.278, 18.982], [1.071, 2.992, 20.806], [7.79, -0.509, 22.188], [3.838, -0.612, 18.494], [3.789, 6.497, 20.613], [2.544, -0.506, 22.198], [5.204, 1.243, 21.088], [5.013, 8.161, 18.921], [0.997, 8.264, 17.289], [0.798, 1.197, 17.09], [9.041, 2.996, 20.602], [7.642, 1.176, 18.541], [9.04, -0.506, 20.606], [3.84, 1.247, 22.564], [7.69, 8.472, 18.32], [3.789, -0.503, 20.61], [-0.043, 4.744, 21.088], [7.317, 3.206, 16.444], [-0.454, -0.551, 16.931], [6.834, 3.222, 13.042], [9.038, 6.495, 20.603], [1.07, 6.496, 20.808], [3.273, 0.328, 15.057], [9.088, 1.246, 22.562], [6.648, 8.244, 22.612], [6.647, 4.739, 22.617], [6.215, 8.152, 16.951], [5.204, 8.244, 21.09], [9.567, 2.455, 16.817], [9.215, 3.133, 14.397], [1.397, 1.244, 22.623], [8.79, 6.495, 18.417], [8.873, -0.438, 18.558], [4.74, 3.261, 16.852], [1.398, 8.244, 22.622], [2.139, -0.133, 17.623], [2.542, 6.494, 22.2], [6.319, -0.507, 20.796], [3.79, 3.001, 20.612], [1.069, -0.506, 20.81], [1.884, 2.8, 17.546], [-0.043, 1.243, 21.092], [4.568, 1.296, 18.957], [6.172, 4.776, 17.081], [4.98, 4.814, 18.905], [9.089, 8.24, 22.562], [7.793, 6.49, 22.189], [8.635, 2.942, 18.563], [6.646, 1.241, 22.611], [7.137, 9.925, 13.731], [3.608, 6.517, 18.448], [-0.044, 8.243, 21.091], [1.041, 4.862, 17.191], [6.32, 2.994, 20.798], [7.867, 5.695, 12.158], [7.583, 4.643, 18.636], [1.451, 8.861, 15.443], [6.316, 6.492, 20.804], [2.542, 2.993, 22.199], [9.088, 4.741, 22.559], [7.792, 2.991, 22.187], [-0.249, 6.563, 17.061], [2.49, 8.187, 18.66], [3.839, 4.744, 22.574], [6.857, 8.719, 15.216], [1.396, 4.744, 22.619], [3.65, 3.152, 18.463], [4.872, 6.536, 16.796], [-0.36, 4.63, 18.782], [3.841, 8.246, 22.568], [5.202, 4.741, 21.095], [0.627, 1.429, 15.084], [1.682, 10.086, 11.133], [7.429, 6.437, 16.956], [3.527, 6.696, 15.354], [6.74, 8.629, 12.27], [3.188, -0.07, 12.454], [9.912, 4.895, 9.104], [3.742, 8.156, 14.178], [2.447, 4.873, 18.703], [6.512, 4.89, 13.14], [6.008, 1.164, 17.717], [7.932, 0.918, 15.162], [5.579, 0.632, 13.294], [4.928, 0.998, 15.445], [9.816, -0.03, 14.89], [2.612, 9.497, 14.13], [5.2, -0.494, 17.02]]}, "run_times": ["melt and quench of 2 cells with the learned potential PET-MAD, 64 runs (161 atoms): 2,930 to 5,419 s each on 4 vCPUs (AMD EPYC, Intel Xeon).", "r²SCAN relaxation, 127 runs (161 atoms): 95 to 744 s each on 16 vCPUs (AMD EPYC, Intel Xeon).", "HSE06 single point, 4 runs (161 atoms): 447 to 603 s each on 16 vCPUs (AMD EPYC, Intel Xeon)."]}